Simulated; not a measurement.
{"formula": "LuNi4Au", "space_group": "F-43m", "property": "plasma frequency and Fermi velocity", "method": {"name": "r²SCAN", "program": "The DFT code and BoltzTraP2 26.3.1", "known_error": "In our tests on 28 metals, its plasma frequencies missed the measured ones by 13% in the median and were mostly too high, most of all in the magnets Fe and FeSn, at 1.7 and 2.6 times the measured."}, "notes": ["BoltzTraP2 interpolated the bands from 104 irreducible k-points. The sums over the Fermi surface are at 300 K, without spin–orbit coupling. The plasma frequency is Drude's, unscreened. All electrons are taken to have one mean free path λ, which isn't calculated. Correlations that make electrons heavier are left out.", "These are the figures of the magnetic order that is given, and can change much with that order."], "caution": "The crystal's structure or ground state is in some doubt; see the notes after the results.", "values": {"plasma_frequency_eV": 3.2, "rms_fermi_velocity_1e5_m_per_s": 2.35, "resistivity_times_mean_free_path_1e-16_ohm_m2": 14.3, "spin_polarisation_of_current_percent": -4}, "structure": {"cell": {"a": 6.855}, "sites": [["Lu", "4a", 0, 0, 0], ["Ni", "16e", 0.6242, 0.6242, 0.6242], ["Au", "4c", 0.25, 0.25, 0.25]], "relaxed_in": "r²SCAN", "starting_structure": "a calculated one from the Materials Project"}, "ground_state": {"method": "r²SCAN", "program": "dft", "energy_above_hull_meV_per_atom": 4, "magnetic_order": "ferromagnetic"}, "notes_on_the_results": {"notes": ["The mean plasma frequency is 2.22 eV for the majority spin and 2.31 eV for the minority spin, which add in squares. In these sums the two spins have 0.13 and 0.83 states per eV and atom, with root-mean-square velocities of 4.44 and 1.82 × 10⁵ m/s. With one relaxation time, the current's spin polarisation is 4%, in favour of the minority spin.", "The remaining notes are on the crystal's structure and ground state.", "DFT often gives a metal weak moments that the real one lacks, so this one's may not be real."]}, "run_times": {"this_property": ["r²SCAN single point with band energies, 2 runs (6 atoms, 10×10×10 k-mesh, spin-polarised): 23 s (bands at 45 k-points) and 30 s (bands at 104 k-points) on 4 vCPUs (AMD EPYC).", "r²SCAN single point with band energies (6 atoms, 10×10×10 k-mesh, bands at 320 k-points, spin-polarised): 21 s on 16 vCPUs (AMD EPYC).", "BoltzTraP2, band interpolation and Boltzmann transport, 2 runs (6 atoms): 7 s (13 bands, 45 irreducible k-points) and 7 s (14 bands, 104 irreducible k-points) on 4 vCPUs (AMD EPYC).", "Together these used 10 vCPU-minutes."]}}